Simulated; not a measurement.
{"material": "amorphous SiO₂/largely crystalline HfO₂ with an oxide layer of 75% W and 25% Sr", "family": "dipole layers between amorphous silica and largely crystalline hafnia", "design": {"dopant": "W", "codopant": "Sr", "share": 25}, "added_cations_1e14_per_cm2": {"Sr": 1.81, "W": 5.44}, "method": "Learned potentials made this structure. NEP89 quenched the two films, and PET-MAD relaxed them, and then, with every mass set to 25 u, melted the middle of the stack at 5000 K, held it at 3200 K for 4.5 ps, cooled it to 1400 K in 9 ps and then to 100 K, and relaxed it. r²SCAN at 500 eV (PAW, Γ point, dipole correction) then relaxed it for up to 12 steps, towards 0.12 eV/Å. Atoms tagged 0 stayed where the potentials put them, and those tagged 2 moved as one body. The undoped stacks' and crystalline oxides' values were calculated beforehand in the DFT code, with the same PAW files. A threshold shift is the vacuum step of a blank, which is the same stack with a layer of HfO₂, less this stack's.", "check_against_measurements": "This method missed its check: for six elements, differences between mean shifts were 0.32 V off, where 0.25 was allowed and predicting no change gives 0.44. That supports a large change's direction, and not its size. The other quantities are unchecked. Measured with Sr alone, in other stacks: the most negative of five caps of unknown dose (Kirsch et al., Applied Physics Letters, 2008), whose shifts were 0.25 to 0.6 V in size (Sivasubramani et al., VLSI Symposium 2007). No measured shift was compared for W.", "limits": "There is no silicon channel, gate metal or fixed charge, and the layer was put at the interface by hand. The potentials have no explicit long-range electrostatics. PET-MAD's energies favour large dipoles more than r²SCAN's do, so it probably exaggerates differences between layers. The slab's free faces can set its gap. The melt's height is fixed by an assumed volume for each oxide, which the added thickness mostly repeats.", "note": "This is one small glass. Its step scatters from glass to glass by 0.6 to 1.2 V, depending on the layer, so only the mean of many is a prediction. A state's shares are as the DFT code divides it among the atoms, and another division would give other shares.", "zero_of_the_shifts": "The blank only adds HfO₂ to HfO₂, which should shift nothing, yet its vacuum step lies 0.26 ± 0.05 V from that of the stack with no layer, for an unknown cause. So the zero of these shifts is unsure by about that much, and those from the blank were mostly more negative than the measured ones.", "threshold_shift_of_all_cells_V": {"mean": -0.501, "standard_error": 0.077, "cells": 128, "mean_from_the_stack_with_no_layer": -0.236}, "r2SCAN": {"vacuum_step_hafnia_less_silica_eV": -0.134, "slab_gap_eV": 3.33, "highest_filled_state_shares": {"O": 0.95, "Si": 0.0, "Hf": 0.05, "Sr": 0.0, "W": 0.0}, "lowest_empty_state_shares": {"O": 0.39, "Si": 0.0, "Hf": 0.06, "Sr": 0.0, "W": 0.54}, "threshold_shift_V": -1.328, "largest_force_left_eV_per_angstrom": 0.35, "dopants": {"Sr": {"effective_coordination_number": 5.79, "oxygen_bond_angstrom": 2.592, "share_of_its_oxygens_on_Si": 0.3, "share_of_its_oxygens_on_Hf": 0.4}, "W": {"effective_coordination_number": 4.31, "oxygen_bond_angstrom": 1.826, "share_of_its_oxygens_on_Si": 0.04, "share_of_its_oxygens_on_Hf": 0.67}}, "Si_O_Si_bridges": 46, "oxygens_on_one_Si": 4, "O_O_bonds": 0}, "structure_from_the_learned_potentials": {"cell_angstrom": [10.5, 10.5, 30.0], "elements": "O Si O O O O O O O O O O O Si Si Si O O Si Si O O O O Si Si O Si Si O Si O Si O O O O Si O Si Si O O O Si O O O O O Si O O O O O O O Si O Si O Si O O Si Si Si Si O O O Hf O O Hf Hf O O O O O O O O O O O O Hf O O O Hf O Hf O O O O O O Hf O Hf O O Hf Hf Hf O O Hf O O O Hf Hf O O O O Hf O Hf Hf O Hf O Hf O Hf O O Hf Hf O O O Hf O O O Hf O O Sr O O O O W O O O O Sr O O O O W W W O O W W O O O O", "tags": "0110011100010000110011011111000110010011100000101001011000011110001100111112112222211121222111121121222111221121222211221121212211222112221112121111111111111111111111111111", "positions_angstrom": [[9.02, 7.674, 5.925], [7.766, 8.008, 13.032], [3.93, 8.006, 14.658], [6.569, 7.898, 8.534], [5.704, 0.952, 7.576], [4.737, 9.604, 11.0], [7.124, 6.616, 12.439], [2.385, 1.957, 9.432], [7.184, 9.766, 5.987], [5.627, 4.313, 5.358], [6.888, 3.154, 7.243], [1.167, 3.388, 11.449], [9.786, 10.264, 5.884], [10.114, 6.482, 6.263], [3.222, 9.884, 6.205], [6.782, 3.162, 5.615], [9.375, 7.943, 12.497], [5.967, 3.84, 19.031], [4.653, 4.762, 6.624], [9.652, 3.538, 5.899], [5.706, 6.082, 10.256], [0.754, 6.992, 10.446], [3.261, 10.345, 7.757], [5.786, 2.762, 9.618], [5.868, 5.76, 11.834], [2.151, 6.477, 9.723], [2.241, 9.89, 10.12], [9.804, 7.025, 11.183], [9.175, 4.836, 8.521], [6.327, 1.685, 5.124], [5.993, 0.391, 6.052], [7.228, 9.926, 10.106], [3.262, 8.929, 10.988], [0.166, 2.249, 5.758], [3.303, 5.57, 6.2], [9.832, 5.541, 11.938], [5.41, 5.811, 7.59], [2.508, 6.942, 6.617], [6.037, 4.11, 11.933], [5.414, 2.778, 11.194], [7.829, 8.691, 9.229], [2.224, 7.022, 8.209], [3.272, 8.268, 6.124], [9.987, 6.098, 7.855], [8.67, 9.215, 6.415], [1.891, 0.118, 5.583], [8.71, 7.608, 10.112], [4.352, 3.371, 7.461], [7.791, 3.221, 14.694], [10.084, 5.055, 5.452], [0.534, 0.724, 6.287], [9.83, 4.202, 9.821], [1.067, 7.062, 5.905], [2.841, 8.65, 12.572], [4.582, 6.318, 12.624], [8.748, 9.251, 8.037], [8.274, 3.358, 5.043], [9.363, 3.619, 7.482], [5.638, 2.512, 8.049], [3.79, 3.001, 11.331], [6.211, 10.201, 11.357], [3.285, 7.415, 10.416], [10.159, 4.025, 11.37], [4.597, 10.316, 5.484], [0.81, 0.624, 7.916], [6.348, 6.304, 8.79], [2.448, 3.28, 10.417], [3.409, 7.128, 13.417], [2.168, 0.381, 8.806], [7.698, 5.417, 8.785], [6.905, 9.322, 12.555], [2.459, 4.849, 9.805], [0.38, 1.977, 19.008], [7.317, 0.727, 21.268], [7.192, 3.359, 21.253], [2.031, 0.701, 24.524], [0.616, 7.459, 19.929], [10.224, 2.045, 16.881], [3.78, 7.1, 24.956], [3.78, 9.907, 24.897], [7.279, 9.909, 24.904], [7.282, 1.85, 24.955], [3.781, 4.657, 24.902], [7.15, 8.6, 21.126], [10.46, 0.523, 20.342], [3.821, 3.858, 21.346], [9.021, 4.704, 22.948], [2.174, 8.837, 19.389], [9.03, 7.425, 23.14], [9.03, 0.703, 24.527], [5.529, 9.952, 22.943], [0.665, 4.058, 18.877], [5.092, 8.998, 19.106], [7.523, 7.149, 19.551], [3.752, 9.169, 21.323], [2.031, 5.952, 24.529], [9.214, 8.227, 19.575], [3.634, 7.177, 17.664], [9.02, 9.952, 22.942], [9.612, 1.016, 14.482], [7.279, 4.66, 24.91], [5.53, 4.704, 22.947], [5.532, 0.702, 24.528], [0.337, 3.334, 21.319], [7.049, 1.887, 19.556], [7.45, 5.778, 21.007], [3.78, 1.848, 24.954], [0.282, 3.288, 23.428], [1.927, 10.31, 20.819], [1.976, 4.479, 20.676], [2.028, 4.699, 22.946], [1.132, 0.271, 17.789], [3.783, 8.537, 23.426], [2.031, 2.173, 23.137], [5.531, 7.425, 23.143], [2.028, 9.948, 22.941], [5.647, 4.742, 20.868], [9.101, 4.43, 20.694], [0.278, 9.907, 24.894], [0.282, 7.1, 24.954], [3.511, 2.142, 16.982], [5.157, 1.224, 19.947], [0.281, 8.537, 23.424], [2.143, 1.606, 19.994], [7.281, 3.293, 23.431], [8.794, 9.971, 20.666], [7.282, 7.101, 24.957], [3.782, 3.288, 23.428], [0.24, 5.81, 20.942], [2.826, 9.696, 14.757], [0.282, 1.848, 24.953], [9.029, 5.954, 24.532], [5.533, 2.175, 23.142], [0.408, 8.838, 21.369], [7.698, 8.902, 16.416], [5.532, 5.953, 24.532], [9.031, 2.176, 23.14], [0.28, 4.658, 24.9], [1.317, 4.92, 16.439], [5.574, 10.058, 20.83], [9.457, 9.731, 16.519], [2.031, 7.422, 23.139], [8.943, 5.587, 18.978], [7.28, 8.542, 23.428], [5.895, 1.984, 17.437], [6.356, 10.296, 16.091], [2.549, 3.651, 14.868], [3.265, 4.167, 18.877], [0.554, 6.995, 17.912], [8.963, 2.734, 19.456], [3.7, 9.976, 16.619], [0.332, 0.449, 16.221], [1.117, 9.074, 15.277], [2.557, 6.449, 20.2], [1.728, 1.021, 15.085], [5.982, 1.306, 11.71], [0.102, 6.734, 14.592], [0.083, 3.803, 14.319], [5.233, 6.532, 19.915], [7.869, 0.119, 18.936], [4.585, 4.548, 16.452], [3.812, 7.694, 19.258], [4.521, 3.504, 17.824], [4.852, 0.812, 16.322], [9.158, 2.966, 12.102], [7.915, 8.011, 14.626], [9.252, 2.695, 13.978], [10.478, 5.339, 17.545], [9.257, 5.543, 16.306], [7.144, 7.568, 17.651], [4.399, 1.068, 14.628], [2.22, 6.117, 13.671]]}, "structure_after_r2SCAN": {"cell_angstrom": [10.5, 10.5, 30.0], "elements": "O Si O O O O O O O O O O O Si Si Si O O Si Si O O O O Si Si O Si Si O Si O Si O O O O Si O Si Si O O O Si O O O O O Si O O O O O O O Si O Si O Si O O Si Si Si Si O O O Hf O O Hf Hf O O O O O O O O O O O O Hf O O O Hf O Hf O O O O O O Hf O Hf O O Hf Hf Hf O O Hf O O O Hf Hf O O O O Hf O Hf Hf O Hf O Hf O Hf O O Hf Hf O O O Hf O O O Hf O O Sr O O O O W O O O O Sr O O O O W W W O O W W O O O O", "tags": "0110011100010000110011011111000110010011100000101001011000011110001100111112112222211121222111121121222111221121222211221121212211222112221112121111111111111111111111111111", "positions_angstrom": [[9.02, 7.674, 5.925], [7.748, 8.014, 13.114], [3.857, 7.919, 14.543], [6.569, 7.898, 8.534], [5.704, 0.952, 7.576], [4.749, 9.593, 10.945], [7.048, 6.637, 12.508], [2.388, 1.95, 9.434], [7.184, 9.766, 5.987], [5.627, 4.313, 5.358], [6.888, 3.154, 7.243], [1.168, 3.389, 11.461], [9.786, 10.264, 5.884], [10.114, 6.482, 6.263], [3.222, 9.884, 6.205], [6.782, 3.162, 5.615], [9.342, 7.909, 12.489], [5.978, 3.654, 18.624], [4.653, 4.762, 6.624], [9.652, 3.538, 5.899], [5.729, 6.084, 10.262], [0.747, 6.955, 10.462], [3.261, 10.345, 7.757], [5.76, 2.766, 9.611], [5.854, 5.749, 11.847], [2.136, 6.459, 9.722], [2.237, 9.872, 10.088], [9.777, 6.992, 11.193], [9.175, 4.836, 8.521], [6.327, 1.685, 5.124], [5.993, 0.391, 6.052], [7.241, 9.924, 10.103], [3.286, 8.907, 10.911], [0.166, 2.249, 5.758], [3.303, 5.57, 6.2], [9.73, 5.484, 11.881], [5.41, 5.811, 7.59], [2.508, 6.942, 6.617], [6.047, 4.098, 11.914], [5.418, 2.768, 11.196], [7.833, 8.684, 9.236], [2.224, 7.022, 8.209], [3.272, 8.268, 6.124], [9.987, 6.098, 7.855], [8.67, 9.215, 6.415], [1.891, 0.118, 5.583], [8.713, 7.596, 10.095], [4.352, 3.371, 7.461], [7.606, 2.894, 14.4], [10.084, 5.055, 5.452], [0.534, 0.724, 6.287], [9.936, 4.219, 9.762], [1.067, 7.062, 5.905], [2.82, 8.622, 12.461], [4.479, 6.19, 12.565], [8.748, 9.251, 8.037], [8.274, 3.358, 5.043], [9.363, 3.619, 7.482], [5.638, 2.512, 8.049], [3.782, 2.99, 11.342], [6.218, 10.185, 11.355], [3.307, 7.391, 10.359], [10.129, 3.986, 11.333], [4.597, 10.316, 5.484], [0.81, 0.624, 7.916], [6.348, 6.304, 8.79], [2.445, 3.278, 10.417], [3.316, 7.038, 13.329], [2.168, 0.381, 8.806], [7.698, 5.417, 8.785], [6.892, 9.315, 12.554], [2.465, 4.832, 9.787], [0.321, 1.744, 18.658], [7.274, 0.419, 20.727], [7.056, 3.044, 20.83], [1.913, 0.393, 24.099], [0.475, 7.151, 19.469], [10.126, 1.898, 16.542], [3.662, 6.792, 24.531], [3.662, 9.599, 24.472], [7.161, 9.601, 24.479], [7.164, 1.542, 24.53], [3.663, 4.35, 24.477], [7.041, 8.309, 20.696], [10.334, 0.168, 19.804], [3.705, 3.575, 20.927], [8.903, 4.396, 22.523], [2.011, 8.546, 18.949], [8.912, 7.117, 22.716], [8.912, 0.395, 24.102], [5.411, 9.644, 22.518], [0.644, 3.786, 18.507], [4.943, 8.765, 18.673], [7.413, 6.814, 19.161], [3.633, 8.861, 20.876], [1.913, 5.644, 24.104], [9.078, 7.97, 19.102], [3.457, 6.92, 17.278], [8.902, 9.645, 22.518], [9.545, 0.784, 14.138], [7.161, 4.352, 24.485], [5.412, 4.396, 22.522], [5.414, 0.394, 24.103], [0.22, 3.037, 20.883], [6.937, 1.655, 19.081], [7.319, 5.476, 20.65], [3.663, 1.54, 24.529], [0.164, 2.98, 23.004], [1.807, 9.997, 20.41], [1.879, 4.232, 20.277], [1.91, 4.392, 22.521], [1.283, 0.268, 17.373], [3.665, 8.23, 23.001], [1.914, 1.865, 22.712], [5.413, 7.117, 22.718], [1.91, 9.64, 22.516], [5.516, 4.468, 20.458], [8.968, 4.135, 20.317], [0.161, 9.599, 24.469], [0.164, 6.792, 24.529], [3.636, 2.241, 16.221], [5.083, 0.97, 19.528], [0.163, 8.229, 23.0], [2.039, 1.318, 19.71], [7.163, 2.985, 23.006], [8.723, 9.629, 20.299], [7.164, 6.793, 24.532], [3.664, 2.981, 23.003], [0.114, 5.539, 20.544], [2.856, 9.675, 14.42], [0.165, 1.54, 24.528], [8.912, 5.646, 24.107], [5.415, 1.867, 22.718], [0.249, 8.524, 20.935], [7.704, 9.039, 16.622], [5.414, 5.645, 24.107], [8.913, 1.869, 22.715], [0.162, 4.35, 24.475], [1.24, 4.68, 16.091], [5.47, 9.792, 20.397], [9.597, 9.58, 16.331], [1.913, 7.114, 22.714], [8.845, 5.295, 18.611], [7.162, 8.234, 23.004], [5.894, 1.884, 17.032], [6.388, 10.216, 15.685], [2.387, 3.57, 14.365], [3.267, 3.961, 18.426], [0.314, 6.71, 17.432], [8.863, 2.453, 19.043], [3.741, 10.012, 16.312], [0.356, 0.347, 15.86], [1.136, 9.08, 15.0], [2.42, 6.186, 19.793], [1.696, 0.97, 14.654], [5.992, 1.295, 11.674], [-0.002, 6.952, 14.692], [-0.085, 3.587, 14.037], [5.108, 6.272, 19.517], [7.656, -0.248, 18.344], [4.752, 4.691, 16.133], [3.692, 7.446, 18.862], [4.569, 3.475, 17.332], [4.91, 0.745, 15.828], [9.078, 2.841, 11.828], [7.985, 8.073, 14.677], [9.109, 2.462, 13.698], [10.35, 4.976, 17.154], [9.122, 5.065, 15.933], [7.005, 7.407, 17.341], [4.411, 0.782, 14.1], [2.034, 6.136, 13.487]]}, "run_times": ["melt and quench of 2 cells with the learned potential PET-MAD, 64 runs (172 atoms): 2,326 to 5,954 s each on 4 vCPUs (AMD EPYC, Intel Xeon).", "r²SCAN relaxation, 128 runs (172 atoms): 147 to 1,812 s each on 16 vCPUs (AMD EPYC, Intel Xeon).", "HSE06 single point, 4 runs (172 atoms): 486 to 867 s each on 16 vCPUs (AMD EPYC, Intel Xeon)."]}